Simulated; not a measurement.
{"series": "Responses to fields and strains: Fluorite oxides with 2 Ba on cation sites and 4 Nb on cation sites, in a cell of 32 formula units, stress-free", "what_changes": "the host", "about": "These values are gathered from the members' own records, and the series may have further members that aren't given here. A pair of members is compared in the methods that have both. The methods disagree on it if two put it in opposite orders, each by more than any stated margin, and it's otherwise too close to tell if one is within that margin. Signs are counted likewise. A percentage is null where the mean size is within the margin. Agreement between methods doesn't show that they're right.", "quantities": [{"quantity": "the polar phase's mean static permittivity", "methods_and_checks": ["DFT, for one domain at 0 K, from structures that the learned potential PET-MAD proposed. Each functional has its own relaxations. Against measurements, the static permittivity of stress-free cells in r²SCAN+rVV10 had errors of −31 to +145% (8 values) in HfO2 and its alloys and −11 to +27% (6 values) in ZrO2 and its alloys."], "members": [{"member": "Hf0.5Zr0.5O2", "r²SCAN+rVV10": 26.6, "r²SCAN": 28.2, "PBEsol": 28.2, "LDA": 25.8, "HSE06": 28.3}, {"member": "HfO2", "r²SCAN+rVV10": 25.0, "r²SCAN": 26.5, "PBEsol": 26.6, "LDA": 24.4, "HSE06": 26.5}, {"member": "ZrO2", "r²SCAN+rVV10": 28.8, "r²SCAN": 30.6, "PBEsol": 30.3, "LDA": 27.5, "HSE06": 31.0}], "agreement": {"margin": 0.3, "all methods": {"on_each_member's_sign": {"agree": 3, "disagree": 0}, "on_each_pair's_order": {"agree": 3, "disagree": 0}}, "r²SCAN against r²SCAN+rVV10": {"on_each_member's_sign": {"agree": 3, "disagree": 0}, "on_each_pair's_order": {"agree": 3, "disagree": 0}, "mean_difference": 1.63, "mean_absolute_difference_as_percent_of_the_mean_size": 6.1, "mean_absolute_difference_in_changes_between_members_as_percent_of_their_mean_size": 7.9}, "PBEsol against r²SCAN+rVV10": {"on_each_member's_sign": {"agree": 3, "disagree": 0}, "on_each_pair's_order": {"agree": 3, "disagree": 0}, "mean_difference": 1.57, "mean_absolute_difference_as_percent_of_the_mean_size": 5.8, "mean_absolute_difference_in_changes_between_members_as_percent_of_their_mean_size": 2.6}, "LDA against r²SCAN+rVV10": {"on_each_member's_sign": {"agree": 3, "disagree": 0}, "on_each_pair's_order": {"agree": 3, "disagree": 0}, "mean_difference": -0.9, "mean_absolute_difference_as_percent_of_the_mean_size": 3.4, "mean_absolute_difference_in_changes_between_members_as_percent_of_their_mean_size": 18.4}, "HSE06 against r²SCAN+rVV10": {"on_each_member's_sign": {"agree": 3, "disagree": 0}, "on_each_pair's_order": {"agree": 3, "disagree": 0}, "mean_difference": 1.8, "mean_absolute_difference_as_percent_of_the_mean_size": 6.7, "mean_absolute_difference_in_changes_between_members_as_percent_of_their_mean_size": 18.4}}}, {"quantity": "the polar phase's e33, in C/m²", "methods_and_checks": ["DFT, for one domain at 0 K, from structures that the learned potential PET-MAD proposed. Each functional has its own relaxations. Signs are for an axis along the polarisation, as counted from the fluorite structure. This quantity wasn't checked against measurements in HfO2 or ZrO2."], "members": [{"member": "Hf0.5Zr0.5O2", "r²SCAN+rVV10": -1.48, "r²SCAN": -1.61, "PBEsol": -1.52, "LDA": -1.51, "HSE06": -2.07}, {"member": "HfO2", "r²SCAN+rVV10": -1.4, "r²SCAN": -1.54, "PBEsol": -1.43, "LDA": -1.41, "HSE06": -1.92}, {"member": "ZrO2", "r²SCAN+rVV10": -1.6, "r²SCAN": -1.77, "PBEsol": -1.63, "LDA": -1.62, "HSE06": -2.39}], "agreement": {"margin": 0.015, "all methods": {"on_each_member's_sign": {"agree": 3, "disagree": 0}, "on_each_pair's_order": {"agree": 3, "disagree": 0}}, "r²SCAN against r²SCAN+rVV10": {"on_each_member's_sign": {"agree": 3, "disagree": 0}, "on_each_pair's_order": {"agree": 3, "disagree": 0}, "mean_difference": -0.147, "mean_absolute_difference_as_percent_of_the_mean_size": 9.8, "mean_absolute_difference_in_changes_between_members_as_percent_of_their_mean_size": 20.0}, "PBEsol against r²SCAN+rVV10": {"on_each_member's_sign": {"agree": 3, "disagree": 0}, "on_each_pair's_order": {"agree": 3, "disagree": 0}, "mean_difference": -0.0333, "mean_absolute_difference_as_percent_of_the_mean_size": 2.2, "mean_absolute_difference_in_changes_between_members_as_percent_of_their_mean_size": 5.0}, "LDA against r²SCAN+rVV10": {"on_each_member's_sign": {"agree": 3, "disagree": 0}, "on_each_pair's_order": {"agree": 3, "disagree": 0}, "mean_difference": -0.02, "mean_absolute_difference_as_percent_of_the_mean_size": 1.3, "mean_absolute_difference_in_changes_between_members_as_percent_of_their_mean_size": 10.0}, "HSE06 against r²SCAN+rVV10": {"on_each_member's_sign": {"agree": 3, "disagree": 0}, "on_each_pair's_order": {"agree": 3, "disagree": 0}, "mean_difference": -0.633, "mean_absolute_difference_as_percent_of_the_mean_size": 42.4, "mean_absolute_difference_in_changes_between_members_as_percent_of_their_mean_size": 135.0}}}, {"quantity": "the polar phase's d33 with its plane clamped, in pm/V", "methods_and_checks": ["DFT, for one domain at 0 K, from structures that the learned potential PET-MAD proposed. Each functional has its own relaxations. Signs are for an axis along the polarisation, as counted from the fluorite structure. This quantity wasn't checked against measurements in HfO2 or ZrO2."], "members": [{"member": "Hf0.5Zr0.5O2", "r²SCAN+rVV10": -4.53, "r²SCAN": -5.1, "PBEsol": -4.89, "LDA": -4.53, "HSE06": -6.9}, {"member": "HfO2", "r²SCAN+rVV10": -4.07, "r²SCAN": -4.66, "PBEsol": -4.41, "LDA": -4.05, "HSE06": -6.07}, {"member": "ZrO2", "r²SCAN+rVV10": -5.08, "r²SCAN": -5.88, "PBEsol": -5.43, "LDA": -5.05, "HSE06": -8.42}], "agreement": {"margin": 0.05, "all methods": {"on_each_member's_sign": {"agree": 3, "disagree": 0}, "on_each_pair's_order": {"agree": 3, "disagree": 0}}, "r²SCAN against r²SCAN+rVV10": {"on_each_member's_sign": {"agree": 3, "disagree": 0}, "on_each_pair's_order": {"agree": 3, "disagree": 0}, "mean_difference": -0.653, "mean_absolute_difference_as_percent_of_the_mean_size": 14.3, "mean_absolute_difference_in_changes_between_members_as_percent_of_their_mean_size": 22.8}, "PBEsol against r²SCAN+rVV10": {"on_each_member's_sign": {"agree": 3, "disagree": 0}, "on_each_pair's_order": {"agree": 3, "disagree": 0}, "mean_difference": -0.35, "mean_absolute_difference_as_percent_of_the_mean_size": 7.7, "mean_absolute_difference_in_changes_between_members_as_percent_of_their_mean_size": 2.0}, "LDA against r²SCAN+rVV10": {"on_each_member's_sign": {"agree": 3, "disagree": 0}, "on_each_pair's_order": {"agree": 3, "disagree": 0}, "mean_difference": 0.0167, "mean_absolute_difference_as_percent_of_the_mean_size": 0.4, "mean_absolute_difference_in_changes_between_members_as_percent_of_their_mean_size": 3.0}, "HSE06 against r²SCAN+rVV10": {"on_each_member's_sign": {"agree": 3, "disagree": 0}, "on_each_pair's_order": {"agree": 3, "disagree": 0}, "mean_difference": -2.57, "mean_absolute_difference_as_percent_of_the_mean_size": 56.4, "mean_absolute_difference_in_changes_between_members_as_percent_of_their_mean_size": 132.7}}}, {"quantity": "the tetragonal phase's mean static permittivity", "methods_and_checks": ["DFT, for one domain at 0 K, from structures that the learned potential PET-MAD proposed. Each functional has its own relaxations. Against measurements, the static permittivity of stress-free cells in r²SCAN+rVV10 had errors of −31 to +145% (8 values) in HfO2 and its alloys and −11 to +27% (6 values) in ZrO2 and its alloys."], "members": [{"member": "Hf0.5Zr0.5O2", "note": "In every method the tetragonal cell has distorted with the cell's own period, and only 4 to 35% of the Hf and Zr that could have eight bonds keep them. That can halve its permittivity. In r²SCAN+rVV10 the tetragonal cell would deform if it were wholly free, so its permittivity is only that of a held cell. The other methods weren't tested for that.", "PBEsol": 36.6, "LDA": 32.3, "HSE06": 27.5}, {"member": "HfO2", "note": "In every method the tetragonal cell has distorted with the cell's own period, and only 4 to 35% of the Hf and Zr that could have eight bonds keep them. That can halve its permittivity. In r²SCAN+rVV10 the tetragonal cell would deform if it were wholly free, so its permittivity is only that of a held cell. The other methods weren't tested for that.", "PBEsol": 31.6, "LDA": 31.1}, {"member": "ZrO2", "note": "In every method the tetragonal cell has distorted with the cell's own period, and only 4 to 35% of the Hf and Zr that could have eight bonds keep them. That can halve its permittivity. In r²SCAN+rVV10 the tetragonal cell would deform if it were wholly free, so its permittivity is only that of a held cell. The other methods weren't tested for that.", "PBEsol": 37.4, "LDA": 33.1, "HSE06": 29.9}]}, {"quantity": "the monoclinic phase's mean static permittivity", "methods_and_checks": ["DFT, for one domain at 0 K, from structures that the learned potential PET-MAD proposed. Each functional has its own relaxations. Against measurements, the static permittivity of stress-free cells in r²SCAN+rVV10 had errors of −31 to +145% (8 values) in HfO2 and its alloys and −11 to +27% (6 values) in ZrO2 and its alloys."], "members": [{"member": "Hf0.5Zr0.5O2", "note": "In r²SCAN+rVV10, r²SCAN and HSE06 the monoclinic cell lies 26 to 28% of the way from the pure phase to the tetragonal phase, so its permittivity can be far from an undistorted one's.", "r²SCAN+rVV10": 22.1, "r²SCAN": 22.6, "PBEsol": 23.0, "LDA": 22.0, "HSE06": 22.0}, {"member": "HfO2", "r²SCAN+rVV10": 20.4, "r²SCAN": 20.9, "PBEsol": 21.9, "LDA": 20.9, "HSE06": 21.2}, {"member": "ZrO2", "note": "In HSE06 the monoclinic cell lies 27% of the way from the pure phase to the tetragonal phase, so its permittivity can be far from an undistorted one's.", "r²SCAN+rVV10": 24.0, "r²SCAN": 23.7, "PBEsol": 24.9, "LDA": 22.4, "HSE06": 23.2}], "agreement": {"margin": 0.2, "all methods": {"on_each_member's_sign": {"agree": 3, "disagree": 0}, "on_each_pair's_order": {"agree": 3, "disagree": 0}}, "r²SCAN against r²SCAN+rVV10": {"on_each_member's_sign": {"agree": 3, "disagree": 0}, "on_each_pair's_order": {"agree": 3, "disagree": 0}, "mean_difference": 0.233, "mean_absolute_difference_as_percent_of_the_mean_size": 2.0, "mean_absolute_difference_in_changes_between_members_as_percent_of_their_mean_size": 22.2}, "PBEsol against r²SCAN+rVV10": {"on_each_member's_sign": {"agree": 3, "disagree": 0}, "on_each_pair's_order": {"agree": 3, "disagree": 0}, "mean_difference": 1.1, "mean_absolute_difference_as_percent_of_the_mean_size": 5.0, "mean_absolute_difference_in_changes_between_members_as_percent_of_their_mean_size": 16.7}, "LDA against r²SCAN+rVV10": {"on_each_member's_sign": {"agree": 3, "disagree": 0}, "on_each_pair's_order": {"agree": 3, "disagree": 0}, "mean_difference": -0.4, "mean_absolute_difference_as_percent_of_the_mean_size": 3.3, "mean_absolute_difference_in_changes_between_members_as_percent_of_their_mean_size": 58.3}, "HSE06 against r²SCAN+rVV10": {"on_each_member's_sign": {"agree": 3, "disagree": 0}, "on_each_pair's_order": {"agree": 3, "disagree": 0}, "mean_difference": -0.0333, "mean_absolute_difference_as_percent_of_the_mean_size": 2.6, "mean_absolute_difference_in_changes_between_members_as_percent_of_their_mean_size": 44.4}}}]}